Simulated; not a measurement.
{"formula": "Ag3SbSe4", "space_group": "Pmn2_1", "property": "lattice thermal conductivity", "of": {"temperature_K": 600}, "method": {"name": "the phonons' Boltzmann equation by relaxation times, with three-phonon and isotope scattering, and wave-like tunnelling between branches, on forces from r²SCAN+rVV10", "program": "The DFT code and phono3py 4.13, with our own scripts for the force constants", "known_error": "In our tests near 300 K, some in PBEsol, crystals that were too anharmonic for this method or had imaginary modes came out at 0.3 to 4 times the measured value."}, "notes": ["The crystal is taken as perfectly ordered, and any mixing of its elements on one kind of site, as in a solid solution, would usually lower the conductivity, and greatly if their masses differ widely.", "An element's sites are numbered in the order in which the structure lists them.", "Wavevectors q are in the reciprocal axes of the conventional cell.", "The values leave out spin–orbit coupling.", "The remaining notes are on the crystal's structure and ground state.", "r²SCAN+rVV10 puts Cu's and Ag's filled d levels too high, so such a compound's gap is typically 0.6 to 1.1 eV too narrow, and can close."], "caution": "Some of these results are doubtful; see the notes after them.", "values": {"conductivity_W_per_m_K": null}, "structure": {"cell": {"a": 8.137, "b": 7.531, "c": 6.805}, "sites": [["Ag", "2a", 0, 0.1641, 0], ["Ag", "4b", 0.203, 0.2804, 0.3669], ["Sb", "2a", 0, 0.8039, 0.3981], ["Se", "2a", 0, 0.0964, 0.5783], ["Se", "2a", 0, 0.8192, 0.0285], ["Se", "4b", 0.2454, 0.6238, 0.5025]], "relaxed_in": "r²SCAN+rVV10", "starting_structure": "a guess, made by putting other elements into another crystal's structure, and relaxing or resizing it with learned potentials"}, "ground_state": {"method": "r²SCAN+rVV10", "program": "dft", "energy_above_hull_meV_per_atom": 46, "magnetic_order": "none"}, "notes_on_the_results": {"notes": ["The conductivity isn't settled, since the fitted force constants give imaginary phonons, among them a long sound wave of 2i cm⁻¹ at q = (0, 1/12, 0) (in the Brillouin zone of Pmn2_1), moving the atoms mostly along a, with 43% of its kinetic energy on Se (25% on Se3), 42% on Ag (24% on Ag2 and 18% on Ag1) and 15% on Sb, which may be the fit's error or a real instability.", "With the imaginary modes simply left out, phono3py gives 0.23 W/(m K) at 600 K, as a mean over directions, with principal values from 0.22 to 0.24. That is by relaxation times and tunnelling, and without four-phonon scattering. It may be far off, and counts as no value. In our test in DFT, five real crystals with modes of up to 110i cm⁻¹ came out at 0.3 to 1.9 times their measured conductivities.", "In its harmonic spectrum, by frozen waves, a mode at Γ or on the zone's boundary is too soft, beside the calculation's noise, to be sure of its frequency or that it's real.", "The remaining notes are on the crystal's structure and ground state.", "The crystal's relaxation moved far from the starting structure.", "The ground state's band edges weren't searched for again with spin–orbit coupling, so its gap with that may be too wide."]}, "run_times": {"this_property": ["Drawing of randomly displaced supercells: 2 s on 4 vCPUs (AMD EPYC).", "r²SCAN+rVV10 single point, 90 runs: from 44 s (48 atoms, 18 k-points) to 4.5 min (80 atoms, 12 k-points) on 16 vCPUs, summing to 2.6 h.", "r²SCAN DFPT permittivity and Born charges with their ground state (16 atoms, 96 k-points, further k-points of its own for the field's response): 2.5 min on 16 vCPUs (AMD EPYC).", "phono3py, harmonic phonons, after a fit of force constants to given forces (16 atoms, 441 q-points): 95 s on 16 vCPUs (AMD EPYC).", "phono3py, phonon Boltzmann transport by relaxation times with three-phonon scattering, after a fit of force constants to given forces (16 atoms, 441 q-points): 2.3 min on 16 vCPUs (AMD EPYC).", "Together these used 44 vCPU-hours."]}}